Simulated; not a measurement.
{"formula": "La2AlSi", "space_group": "Amm2", "property": "magnetic ground state among collinear orders", "method": {"name": "r²SCAN", "program": "dft", "known_error": "On metals with no moment on V to Ni or in an f shell in our tests, it told rightly whether a magnet has a net moment or is an antiferromagnet in 4 of 7, gave moments to 7 of 18 that have no magnetic order, and made weak magnets' moments several times too large. Its competing phases and elements may have used any of our builds. Put on one zero, their energies agreed within 0.13 meV per atom in nine of ten, but about one magnetic run in fifty ended in another state."}, "notes": ["The moments are spins alone, and a site's is that within a sphere whose radius is about 0.4 of its atom's shortest bond.", "A label such as La1 counts that element's sites, in the structure's order.", "r²SCAN can give a metal moments that are too large, or that the real one lacks, and can choose the wrong order."], "caution": "Some of these results are doubtful; see the notes after them.", "values": {"magnetic_order": "antiferromagnetic", "kind_of_order_is_decided_in_this_method": true, "net_moment_μB_per_formula_unit": 0.0, "site_moments_μB": {"La1": [0.08, -0.08], "La2": [0.06, -0.06]}, "list_of_orders": [{"order": "the ground state's order (spins opposed in all of the La1–La2 pairs at 3.90 Å and half at 3.98 Å)", "energy_meV_per_magnetic_atom": -5.7}, {"order": "spins opposed in none of the La1–La2 pairs at 3.90 Å and half at 3.98 Å", "energy_meV_per_magnetic_atom": -4.2}, {"order": "parallel spins (0.2 μB on La)", "energy_meV_per_magnetic_atom": 0}, {"order": "no moments", "energy_meV_per_magnetic_atom": 25}]}, "structure": {"cell": {"a": 4.161, "b": 4.576, "c": 11.637}, "sites": [["La", "2a", 0, 0, 0], ["La", "2b", 0.5, 0, 0.2871], ["Al", "2a", 0, 0, 0.7055], ["Si", "2b", 0.5, 0, 0.5758]], "relaxed_in": "r²SCAN", "starting_structure": "a calculated one from the Alexandria database"}, "ground_state": {"method": "r²SCAN", "program": "dft", "energy_above_hull_meV_per_atom": 0}, "notes_on_the_results": {"notes": ["By their coarse meshes of k-points, the list's energies can be several meV off.", "Spins are opposed in all of the La1–La2 pairs at 3.94 Å and in half at 3.96 Å. The spins form (011) layers 1.2 to 3.0 Å apart, two up and two down.", "This is the lowest state found from 11 collinear starts. The list's distances and energies, per La, are from rougher runs with fewer k-points, on the structure relaxed from parallel spins. With the two compared states relaxed and with the full k-points, this state lies 6.1 meV per La below parallel spins."]}}